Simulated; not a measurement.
{"formula": "RuP2", "space_group": "Pnnm", "property": "an insulator's gap by self-consistent GW, with excitons in the screening", "method": {"name": "QSGW with the vertex, starting from the crystal as relaxed in r²SCAN", "program": "VASP 6.6.1; our DFT code", "as_run": ["QSGW with the vertex, by VASP on top of our DFT code's G₀W₀, on the structure that r²SCAN relaxed in our DFT code, without spin–orbit coupling or phonons. Starting from HSE06, the levels and orbitals are iterated in both G and the screening, first plainly and then with the attraction between electrons and holes in the screening."], "by_quantity": ["band gap, least direct gap: QSGW with the vertex"], "in_general": "Quasiparticle self-consistent GW, with a vertex that adds the attraction between electrons and holes to its screening, and so removes most of plain QSGW's excess. A like method missed measured gaps by 0.3 eV on average over 101 crystals (Großmann and colleagues, 2025). Spin–orbit coupling and phonons, which both narrow gaps, are left out. Our DFT code calculates the first step and VASP the further cycles. Our own scripts extrapolate the first step in plane waves and k-points, add the cycles' change, corrected for their coarse mesh, and interpolate onto denser bands."}, "notes": ["QSGW with the vertex, by VASP on top of our DFT code's G₀W₀, on the structure that r²SCAN relaxed in our DFT code, without spin–orbit coupling or phonons. Starting from HSE06, the levels and orbitals are iterated in both G and the screening, first plainly and then with the attraction between electrons and holes in the screening.", "The attraction between electrons and holes makes the electrons screen more strongly, and that is what narrows the gap."], "values": {"band_gap_by_QSGW_with_the_vertex_in_eV": 0.87, "least_direct_gap_by_QSGW_with_the_vertex_in_eV": 1.49}, "structure": {"cell": {"a": 5.116, "b": 5.902, "c": 2.896}, "sites": [["Ru", "2a", 0, 0, 0], ["P", "4g", 0.1628, 0.3736, 0]], "relaxed_in": "r²SCAN", "starting_structure": "a measured one from the Crystallography Open Database"}, "notes_on_the_results": {"notes": ["Band gap by QSGW with the vertex: 0.87 eV, indirect, from the zone-boundary point k = (0, 0.5, 0.5) to a point near k = (0, 0, 0.22). The least direct gap is 1.49 eV, at a point near k = (0, 0.25, 0.22). In r²SCAN the valence-band top lies elsewhere, at a point near k = (0.49, 0.5, 0.14). Here k is in the reciprocal axes of the conventional cell.", "Between the two edge states HSE06 gives a gap of 1.06 eV, one step of GW from it gives 1.16, QSGW gives 0.97 and QSGW with the vertex gives 0.87."], "on_the_method": {"caveats": ["The vertex's step is from 16 k-points, with 18 filled bands and 34 empty ones. The numerical error is about ±0.23 eV, its largest part from the wide broadening with which the cycles were run."], "uncertainty_of_the_calculation": {"band gap": "0.23 eV"}}}, "run_times": {"this_calculation": ["Our DFT code, G₀W₀@HSE06 quasiparticle energies with their ground state (6 atoms, 64 k-points, 225 bands, 100 eV screening cutoff): 50 s on 4 vCPUs (Intel Xeon).", "Our DFT code, G₀W₀@HSE06 quasiparticle energies with their ground state (6 atoms, 128 k-points, 225 bands, 100 eV screening cutoff): 20 s on 16 vCPUs (Intel Xeon).", "Our DFT code, G₀W₀@r²SCAN quasiparticle energies with their ground state, 4 runs (6 atoms, 4 k-points): from 6 s (225 bands, 100 eV screening cutoff) to 39 s (1,615 bands, 400 eV screening cutoff) on 4 vCPUs (Intel Xeon), summing to 71 s.", "Our DFT code, r²SCAN single point with band energies (6 atoms, 270 k-points, bands at 34 k-points): 8 s on 4 vCPUs (Intel Xeon)."]}}